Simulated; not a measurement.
{"formula": "Ba2Co2F11", "space_group": "P3_2", "property": "orbital make-up of the electronic states", "method": {"name": "r²SCAN+U (U = 2.3 eV on Co), with Löwdin's projections of the states", "program": "our DFT code", "known_error": "In our tests on eleven compounds of Cr to Ni, VASP's U, which acts on other orbitals than our DFT code's, gave the d states 1 to 9 points more of the valence edge, in one made the lowest empty state another band's, and moved the d states' centre up by up to 0.4 eV and the anion's p down by up to 0.6 in the five where those were compared, while another choice of orbitals often changes a share by 10 to 60% of itself."}, "notes": ["Our DFT code projects the states on free atoms' orbitals, made orthogonal by Löwdin's method, and our own script averages over energy, so counts and shares are approximate.", "A shell's centre is the mean energy of the middle 80% of its filled states, over all its element's atoms, and its marks are the means around their 10% and 90% points. Its count includes its share of the bonds, so a formally empty shell has one too.", "What a shell has below the lowest energy that is counted, as in the 2s bands of N, O and F, is left out, so its count can be short.", "Energies are from the valence-band top, and states are counted down to −12 eV, or −17 for Ba 5p. A shell may have gaps between its marks, so its centre is a mean and needn't be a level. Weight in a distant band can pull a mark far out, and the centre too.", "The U lowers the filled states of the shell that it acts on and raises the empty ones, so these figures depend on its size.", "The shares of the highest filled and the lowest empty state are means over any states that are degenerate with them. Those within 0.3 eV can differ, since a flatter band nearby can outweigh that state.", "The rest of the states lies in shells that aren't named, such as most elements' outer s, or in no orbital, as between the atoms. Most metals' empty p shells aren't projected on, so their neighbours' counts and shares take in part of that weight.", "The empty d shell of Ba is projected on for the shares, and not for the counts.", "The d shell of Ba is wide enough to take in part of the neighbours' states, so its weight in the filled states can be too high.", "These states are calculated without spin–orbit coupling, which would split Ba 5p.", "The remaining notes are on the crystal's structure and ground state.", "In our tests on five chlorides and bromides, the gap in r²SCAN with a U was up to 1.5 eV too narrow. We have tested no fluoride, whose gap may be several eV too narrow.", "r²SCAN+U can choose the wrong magnetic order, or give one to a crystal that really has none."], "caution": "The crystal's structure or ground state is in some doubt; see the notes after the results.", "structure": {"cell": {"a": 7.5, "c": 14.23}, "sites": [["Ba", "3a", 0.0215, 0.2261, 0], ["Ba", "3a", 0.496, 0.1677, 0.8293], ["Co", "3a", -0.0043, 0.7168, 0.9529], ["Co", "3a", 0.0828, 0.5348, 0.7715], ["F", "3a", -0.0192, 0.5491, 0.6524], ["F", "3a", 0.0382, 0.6126, 0.2356], ["F", "3a", 0.0196, 0.1412, 0.5623], ["F", "3a", 0.1647, 0.7908, 0.0657], ["F", "3a", 0.1697, 0.6171, 0.9113], ["F", "3a", 0.1983, 0.0302, 0.6791], ["F", "3a", 0.2273, 0.5494, 0.4232], ["F", "3a", 0.3843, 0.1003, 0.1648], ["F", "3a", 0.4003, 0.2931, 1.0175], ["F", "3a", 0.3831, 0.26, 0.4899], ["F", "3a", 0.553, 0.3862, 0.6728]], "relaxed_in": "r²SCAN+U (U = 2.3 eV on Co)", "starting_structure": "a calculated one from the Materials Project"}, "values": {"filled_shells": {"Ba 5p": {"electrons_per_atom": 6.0, "centre_eV": -9.01, "lower_mark_eV": -9.3, "upper_mark_eV": -7.8}, "Co 3d": {"electrons_per_atom": 6.6, "centre_eV": -4.34, "lower_mark_eV": -6.3, "upper_mark_eV": -0.6}, "F 2p": {"electrons_per_atom": 5.7, "centre_eV": -2.0, "lower_mark_eV": -4.1, "upper_mark_eV": -0.7}}, "shares_within_0.3_eV_of_the_valence_band_top_percent": {"F 2p": 59, "Co 3d": 39, "Ba 5d": 1, "the rest": 1}, "shares_within_0.3_eV_of_the_conduction_band_bottom_percent": {"F 2p": 96, "Co 3d": 1, "Ba 5d": 1, "the rest": 2}, "shares_of_the_highest_filled_state_percent": {"F 2p": 66, "Co 3d": 32, "Ba 5d": 1, "the rest": 1}, "shares_of_the_lowest_empty_state_percent": {"F 2p": 96, "Ba 5d": 1, "Co 3d": 1, "the rest": 2}, "other_spins_edge_below_the_valence_band_top_eV": 0.15, "other_spins_edge_above_the_conduction_band_bottom_eV": 0.38, "top_and_bottom_have_opposite_spins": false}, "ground_state": {"method": "r²SCAN+U", "program": "our DFT code", "energy_above_hull_meV_per_atom": 137, "magnetic_order": "ferrimagnetic"}, "notes_on_the_results": {"notes": ["The highest energy at which Ba 5p holds most of the states is −8.65 eV, and the next band begins 2.15 eV above that.", "The remaining notes are on the crystal's structure and ground state.", "The crystal's relaxation moved far from the starting structure.", "Another structure of this formula, one from the Materials Project in space group P3_2 too but with its atoms arranged differently, lies 31 meV per atom below the crystal.", "The electrons with a U may settle in several states, and this is the lowest that a search found in this cell."]}, "run_times": {"this_property": ["Our DFT code, r²SCAN+U single point with density of states, 2 runs (45 atoms, 48 k-points, 324-point k-mesh for the density of states, spin-polarised): 11 to 12 min each on 16 vCPUs (AMD EPYC).", "Of these, the runs added for the analysis of the shells (methods run: r²SCAN+U) used 2.9 vCPU-hours.", "Of these, the runs added for the analysis of the band edges (methods run: r²SCAN+U) used 3.1 vCPU-hours.", "A calculation may also rest on runs that weren't added for it."]}}